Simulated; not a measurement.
{"formula": "SrSc2S4", "space_group": "Pnma", "property": "point defect", "of": {"defect": "Sc on Sr's site"}, "method": {"name": "HSE06 supercell at one k-point, with the atoms held where r²SCAN left them after a search in PBEsol, and corrected for its size", "program": "VASP 6.6.1, with our DFT code for the band gap and the permittivities, and pydefect 0.10.1 for the correction", "known_error": "This sort of defect wasn't checked systematically, but donors' levels deeper than 0.1 eV were 0.3 eV from measured ones on average, and anion vacancies' 0.5 eV."}, "notes": ["Charges from +1 to −1 were calculated, in a supercell of 84 atoms whose images lie 11.4 Å apart. There, at one mean-value k-point, away from Γ, VASP relaxed twelve defect structures with PBEsol, and then, with r²SCAN, the best at each charge that the defect held. A relaxation stops, often at its first step in the second functional, once it is predicted to gain under 4 meV more in the first or 8 meV in the second, and that gain is counted. One that runs out of steps may have up to 50 meV left. The size correction (after Kumagai and Oba) uses a static permittivity of 15.1 to 18.8 by axis.", "Only the nearest neighbours are listed, so longer bonds may be left out.", "The remaining notes are on the crystal's structure and ground state.", "The gap in r²SCAN is typically 20 to 30% too narrow, by our tests."], "caution": "Some of these results are doubtful; see the notes after them.", "structure": {"cell": {"a": 11.692, "b": 3.793, "c": 13.707}, "sites": [["Sr", "4c", 0.2392, 0.25, 0.1661], ["Sc", "4c", 0.0598, 0.25, 0.3903], ["Sc", "4c", 0.0811, 0.25, 0.9014], ["S", "4c", 0.0863, 0.25, 0.5747], ["S", "4c", 0.2964, 0.25, 0.8398], ["S", "4c", 0.3777, 0.25, 0.5269], ["S", "4c", 0.4721, 0.25, 0.2844]], "relaxed_in": "r²SCAN", "starting_structure": "a measured one from the Crystallography Open Database"}, "values": {"host_band_gap_eV": 2.33, "stable_charges": [1, 0], "further_charges_may_be_stable": true, "transition_levels": [{"charges": "+1/0", "above_valence_band_eV": 1.99, "below_conduction_band_eV": 0.34}]}, "ground_state": {"method": "r²SCAN", "program": "our DFT code", "energy_above_hull_meV_per_atom": 0, "magnetic_order": "none"}, "notes_on_the_results": {"notes": ["VASP then ran HSE06 on three of the defect's structures and on the perfect cell, with the atoms held. Those are the states that were stable in r²SCAN or might become so, with any other spin that lay lowest in PBEsol but that neither of the two could hold, and the hybrid hasn't tested any other charge. The valence-band top is the perfect cell's highest level, moved by r²SCAN's step from its k-point to the true top, and the gap of 2.3 eV is HSE06's by our DFT code.", "As the Fermi level rises through the gap, the defect's charge goes from +1 to 0. (+1/0) lies 1.99 eV above the valence-band top and 0.34 eV below the conduction-band bottom. No negative state was found to be stable in the gap (but no starting structure put a second electron into the first one's distortion).", "Counting from the valence-band top, the study from r²SCAN's energies, in the same gap, has (+1/0) at 1.89 eV. That study's energy at a charge of 0 isn't plain r²SCAN's, whose self-interaction tends to spread a carrier. The trapped electron's energy is taken from its orbital, as calculated in the same structure without that carrier.", "At a charge of +1, it has 8 S at 2.81 to 3.10 Å, where Sr had 8 S at 3.02 to 3.19 Å. At a charge of 0, with one unpaired electron and 78% of the atoms' spin on one Sc, it has 8 S at 2.81 to 3.07 Å, where Sr had 8 S at 3.02 to 3.19 Å.", "With self-interaction taken out, the study in r²SCAN traps an electron 0.45 eV from the conduction-band bottom, at a charge of 0. Methods can differ by half an eV or more on such a carrier, even on one structure.", "Where Sc has a partly filled d or f shell, its levels are less sure, since its structures and spins come from semilocal functionals, and a hybrid too can misplace such a shell. At a charge of −1 the extra electrons spread widely from each of the search's usual starting structures that settled in PBEsol, whose conduction band lies too low. So four distorted starting structures were relaxed again at a k-point where that band lies 0.40 eV higher. None gave a settled structure with those electrons localised in the gap. A DX centre isn't ruled out."]}, "run_times": {"this_property": ["Our DFT code, r²SCAN single point (28 atoms, 20 k-points): 49 s on 4 vCPUs (Intel Xeon Platinum 8259CL).", "Our DFT code, HSE06 single point with band energies (28 atoms, 24 k-points, bands at 2 k-points): 4.1 min on 32 vCPUs (AMD EPYC).", "Our DFT code, r²SCAN single point with band energies (28 atoms, 48 k-points, bands at 4 k-points): 11 s on 16 vCPUs (AMD EPYC).", "Our DFT code, r²SCAN DFPT Γ-point phonons, permittivity and Born charges with their ground state (28 atoms, 24 k-points, further k-points of its own for the field's response): 2.6 min on 16 vCPUs (AMD EPYC).", "pydefect, finite-size charge corrections, 18 runs: 2 to 5 s each on 4 vCPUs (AMD EPYC), summing to 48 s.", "Its runs, timed or not, include those on the perfect crystal, and the semilocal search for the defect's structures."]}}